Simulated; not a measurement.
{"formula": "Nb2TeO8", "space_group": "C2/m", "property": "effective masses", "method": {"name": "r²SCAN without spin–orbit coupling or phonons, as the bare bands' conductivity masses, averaged over each edge's carriers at 300 K", "program": "The DFT code and BoltzTraP2 26.3.1", "known_error": "We have no test on bands as narrow as its holes', whose masses depend strongly on the functional, and whose real carriers often hop as small polarons, while in our tests the electrons' masses of 12 semiconductors were 8% off HSE06's."}, "notes": ["A carrier's mass is the harmonic mean over directions.", "The distance to the next band is the least at one k-point, among the states within 0.1 eV of the edge.", "Coordinates of k are in the reciprocal axes of the conventional cell.", "The remaining notes are on the crystal's structure and ground state.", "The gap in r²SCAN is typically 20 to 30% too narrow, by our tests."], "values": {"electron_mass_mₑ": 0.77, "electron_masses_by_direction_mₑ": {"at 2° from [101]": 0.5, "along b": 0.78, "at 23° from [10−1]": 1.6}, "electron_density_of_states_mass_mₑ": 0.84, "effective_density_of_conduction_states_at_300_K_per_cm3": 1.9e+19, "conduction_bottom_at": "zone-boundary point k = (1, 0, 0)", "distance_to_the_next_conduction_band_eV": 1.87, "hole_mass_mₑ": 5.4, "hole_masses_by_direction_mₑ": {"at 2° from a": 3.5, "along b": 4.8, "at 2° from the normal to the ab plane": 17}, "hole_density_of_states_mass_mₑ": 9.3, "effective_density_of_valence_states_at_300_K_per_cm3": 7.1e+20, "valence_top_at": "near k = (0, 0.27, 0)", "distance_to_the_next_valence_band_eV": 0.02}, "structure": {"cell": {"a": 9.078, "b": 6.009, "c": 5.755, "beta": 96.58}, "sites": [["Nb", "4i", 0.3725, 0, 0.3023], ["Te", "2a", 0, 0, 0], ["O", "4i", 0.1589, 0, 0.2449], ["O", "4i", 0.3928, 0, 0.6188], ["O", "8j", 0.1013, 0.2223, 0.8427]], "relaxed_in": "r²SCAN", "starting_structure": "a calculated one from the Alexandria database"}, "ground_state": {"method": "r²SCAN", "program": "dft", "energy_above_hull_meV_per_atom": 65, "magnetic_order": "none"}, "run_times": {"this_property": ["r²SCAN single point with band energies, 2 runs (11 atoms, 60 k-points): 9 s (bands at 1 k-point) and 14 s (bands at 105 k-points) on 4 vCPUs (AMD EPYC).", "r²SCAN single point with band energies, 4 runs (11 atoms, 60 k-points): from 11 s (bands at 267 k-points) to 15 s (bands at 320 k-points) on 16 vCPUs (AMD EPYC), summing to 51 s.", "BoltzTraP2, band interpolation and Boltzmann transport (11 atoms, 6 bands, 630 irreducible k-points): 10 s on 4 vCPUs (AMD EPYC).", "Together these used 16 vCPU-minutes."]}}